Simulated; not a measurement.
{"series": "Core levels of the products of the adsorption of HCl on fluorinated crystalline oxides", "what_changes": "the oxide", "about": "These values are gathered from the members' own records, and the series may have further members that aren't given here. A pair of members is compared in the methods that have both. The methods disagree on it if two put it in opposite orders, each by more than any stated margin, and it's otherwise too close to tell if one is within that margin. Signs are counted likewise. A percentage is null where the mean size is within the margin. Agreement between methods doesn't show that they're right.", "quantities": [{"quantity": "Cl 2p3/2 binding energy from the clean face's vacuum level, in eV", "methods_and_checks": ["Plane-wave PAW DFT in VASP 6.6.1, as the difference of total energies with and without a core hole, corrected on a surface for the hole's periodic images. Each functional takes the same structure, which r²SCAN+rVV10 in our DFT code relaxed, mostly from a learned potential's proposal. Each element's binding energies are tied to one measured line, so the functionals' agreement on their size shows little, and it's their changes between members that test them. The runs have a frozen core, and on our test molecules r²SCAN's 2p shifts of Al, Si, P and S were on average 6 to 7% larger than all-electron PySCF's, by up to 0.6 eV, and some metals' were off by as large a share or more. A small shift whose initial- and final-state parts nearly cancel can be off by a larger one. A member with unlike atoms of an element gives the sort that its note names. Unless the quantity names an element, that atom can be of another element from one member to the next, as the one that binds comes first. Outside metals each face has its own zero, its vacuum level, so a change of binding energy between faces includes that of their potentials, and spectra wouldn't show it as it stands. Members can differ in their site and coverage, and their own records have the known errors."], "members": [{"member": "fluorinated wurtzite ZnO(10-10), with 11.9 F per nm²", "note": "2p3/2 of Cl, bonded to 2 Zn of the surface; its sort is unchecked against measurements", "r²SCAN": 205.72, "HSE06": 205.84, "PBEsol": 205.64}, {"member": "fluorinated bixbyite In₂O₃(111), with 3.4 bridging F per nm²", "note": "2p3/2 of Cl, bonded to In of the surface; its sort is unchecked against measurements", "r²SCAN": 203.92, "HSE06": 203.92, "PBEsol": 203.94}], "agreement": {"margin": 0.1, "all methods": {"on_each_member's_sign": {"agree": 2, "disagree": 0}, "on_each_pair's_order": {"agree": 1, "disagree": 0}}, "HSE06 against r²SCAN": {"on_each_member's_sign": {"agree": 2, "disagree": 0}, "on_each_pair's_order": {"agree": 1, "disagree": 0}, "mean_difference": 0.06, "mean_absolute_difference_as_percent_of_the_mean_size": 0.0, "mean_absolute_difference_in_changes_between_members_as_percent_of_their_mean_size": 6.7}, "PBEsol against r²SCAN": {"on_each_member's_sign": {"agree": 2, "disagree": 0}, "on_each_pair's_order": {"agree": 1, "disagree": 0}, "mean_difference": -0.03, "mean_absolute_difference_as_percent_of_the_mean_size": 0.0, "mean_absolute_difference_in_changes_between_members_as_percent_of_their_mean_size": 5.6}}}, {"quantity": "shift from free HCl's Cl bonded to H, in eV", "methods_and_checks": ["Plane-wave PAW DFT in VASP 6.6.1, as the difference of total energies with and without a core hole, corrected on a surface for the hole's periodic images. Each functional takes the same structure, which r²SCAN+rVV10 in our DFT code relaxed, mostly from a learned potential's proposal. Each element's binding energies are tied to one measured line, so the functionals' agreement on their size shows little, and it's their changes between members that test them. The runs have a frozen core, and on our test molecules r²SCAN's 2p shifts of Al, Si, P and S were on average 6 to 7% larger than all-electron PySCF's, by up to 0.6 eV, and some metals' were off by as large a share or more. A small shift whose initial- and final-state parts nearly cancel can be off by a larger one. A member with unlike atoms of an element gives the sort that its note names. Unless the quantity names an element, that atom can be of another element from one member to the next, as the one that binds comes first. Outside metals each face has its own zero, its vacuum level, so a change of binding energy between faces includes that of their potentials, and spectra wouldn't show it as it stands. Members can differ in their site and coverage, and their own records have the known errors."], "members": [{"member": "fluorinated wurtzite ZnO(10-10), with 11.9 F per nm²", "note": "2p3/2 of Cl, bonded to 2 Zn of the surface; counted from free HCl's Cl bonded to H; its sort is unchecked against measurements", "r²SCAN": -1.67, "HSE06": -1.55, "PBEsol": -1.75}, {"member": "fluorinated bixbyite In₂O₃(111), with 3.4 bridging F per nm²", "note": "2p3/2 of Cl, bonded to In of the surface; counted from free HCl's Cl bonded to H; its sort is unchecked against measurements", "r²SCAN": -3.47, "HSE06": -3.47, "PBEsol": -3.45}], "agreement": {"margin": 0.1, "all methods": {"on_each_member's_sign": {"agree": 2, "disagree": 0}, "on_each_pair's_order": {"agree": 1, "disagree": 0}}, "HSE06 against r²SCAN": {"on_each_member's_sign": {"agree": 2, "disagree": 0}, "on_each_pair's_order": {"agree": 1, "disagree": 0}, "mean_difference": 0.06, "mean_absolute_difference_as_percent_of_the_mean_size": 2.3, "mean_absolute_difference_in_changes_between_members_as_percent_of_their_mean_size": 6.7}, "PBEsol against r²SCAN": {"on_each_member's_sign": {"agree": 2, "disagree": 0}, "on_each_pair's_order": {"agree": 1, "disagree": 0}, "mean_difference": -0.03, "mean_absolute_difference_as_percent_of_the_mean_size": 1.9, "mean_absolute_difference_in_changes_between_members_as_percent_of_their_mean_size": 5.6}}}, {"quantity": "shift from the substrate's own line, of a surface atom that the species has changed, in eV", "methods_and_checks": ["Plane-wave PAW DFT in VASP 6.6.1, as the difference of total energies with and without a core hole, corrected on a surface for the hole's periodic images. Each functional takes the same structure, which r²SCAN+rVV10 in our DFT code relaxed, mostly from a learned potential's proposal. Each element's binding energies are tied to one measured line, so the functionals' agreement on their size shows little, and it's their changes between members that test them. The runs have a frozen core, and on our test molecules r²SCAN's 2p shifts of Al, Si, P and S were on average 6 to 7% larger than all-electron PySCF's, by up to 0.6 eV, and some metals' were off by as large a share or more. A small shift whose initial- and final-state parts nearly cancel can be off by a larger one. A member with unlike atoms of an element gives the sort that its note names. Unless the quantity names an element, that atom can be of another element from one member to the next, as the one that binds comes first. Outside metals each face has its own zero, its vacuum level, so a change of binding energy between faces includes that of their potentials, and spectra wouldn't show it as it stands. Members can differ in their site and coverage, and their own records have the known errors."], "members": [{"member": "fluorinated wurtzite ZnO(10-10), with 11.9 F per nm²", "note": "2p3/2 of surface Zn bonded to 2 F and O, and to Cl of the species; its sort is unchecked against measurements", "r²SCAN": 0.96, "HSE06": 0.97, "PBEsol": 0.89}, {"member": "fluorinated bixbyite In₂O₃(111), with 3.4 bridging F per nm²", "note": "3d5/2 of surface In bonded to 5 O, and to Cl of the species; its sort is unchecked against measurements", "r²SCAN": 0.93, "HSE06": 0.95, "PBEsol": 0.86}], "agreement": {"margin": 0.1, "all methods": {"on_each_member's_sign": {"agree": 2, "disagree": 0}, "on_each_pair's_order": {"agree": 0, "disagree": 0, "too_close_to_tell": 1}}, "HSE06 against r²SCAN": {"on_each_member's_sign": {"agree": 2, "disagree": 0}, "on_each_pair's_order": {"agree": 0, "disagree": 0, "too_close_to_tell": 1}, "mean_difference": 0.015, "mean_absolute_difference_as_percent_of_the_mean_size": 1.6, "mean_absolute_difference_in_changes_between_members_as_percent_of_their_mean_size": null}, "PBEsol against r²SCAN": {"on_each_member's_sign": {"agree": 2, "disagree": 0}, "on_each_pair's_order": {"agree": 0, "disagree": 0, "too_close_to_tell": 1}, "mean_difference": -0.07, "mean_absolute_difference_as_percent_of_the_mean_size": 7.4, "mean_absolute_difference_in_changes_between_members_as_percent_of_their_mean_size": null}}}]}